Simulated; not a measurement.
{"formula": "NdOF", "space_group": "Pnma", "property": "lattice thermal conductivity", "of": {"temperature_K": 600}, "method": {"name": "the phonons' Boltzmann equation with three-phonon, four-phonon and isotope scattering, and wave-like tunnelling between branches, on forces from r²SCAN", "program": "Our DFT code, phono3py 4.13 and FourPhonon 1.3, with our own scripts for the force constants", "known_error": "In our tests near 300 K, some in PBEsol, crystals that were too anharmonic for this method or had imaginary modes came out at 0.3 to 4 times the measured value."}, "notes": ["The crystal is taken as perfectly ordered, and any mixing of its elements on one kind of site, as in a solid solution, would usually lower the conductivity, and greatly if their masses differ widely.", "Wavevectors q are in the reciprocal axes of the conventional cell.", "Our tests of these vibrations against measurement had no crystal with a partly filled 4f shell in the core.", "The remaining notes are on the crystal's structure and ground state.", "Nd is calculated as trivalent, with its 4f electrons held in the core, so their moment and levels are left out. Its PAW file is pslibrary's, regenerated with an added f projector that was set by agreement with VASP.", "The gap in r²SCAN is usually too narrow, but the 4f levels that are left out, above all Pr's and Tb's, can really lie inside a wide gap, and make the real one narrower still."], "caution": "Some of these results are doubtful; see the notes after them.", "structure": {"cell": {"a": 6.26, "b": 3.821, "c": 6.973}, "sites": [["Nd", "4c", 0.2237, 0.25, 0.1005], ["O", "4c", 0.3498, 0.25, 0.4196], ["F", "4c", 0.4783, 0.25, 0.8363]], "relaxed_in": "r²SCAN", "starting_structure": "a calculated one from the Open Quantum Materials Database"}, "values": {"conductivity_W_per_m_K": null}, "ground_state": {"method": "r²SCAN", "program": "our DFT code", "energy_above_hull_meV_per_atom": 31, "magnetic_order_without_4f_moments": "none"}, "notes_on_the_results": {"notes": ["The conductivity isn't settled, since at 600 K the calculated widths of its phonons are on average 10.0% of their frequencies, and we trust this perturbation theory only up to 8%. Without four-phonon scattering, whose calculated rates are unsure once they are so high, the mean width would be 5.7%. The fitted force constants give no imaginary phonon.", "The solution itself came to 1.31 W/(m K), as a mean over directions. That and the figures below may be far off, and count as no values. In our tests, crystals that were too anharmonic mostly came out at 0.4 to 0.9 times their measured conductivities, but CuI at 4 times. The force constants were fitted to the forces in 118 randomly displaced supercells, with Born charges found by perturbation theory in our DFT code with r²SCAN.", "By direction, the solution came to 1.15 W/(m K) along a, 1.42 along b and 1.36 along c.", "The heat capacity is 2.85 MJ/(m³ K). In displacements as large as classical thermal motion's, the cubic forces are 20% of the harmonic ones. The strongest bonds set that figure, which says little of a loosely held atom. Over all the modes, most of which carry little heat, the phonons' widths are on average 10.0% of their frequencies, and would be 5.7% without four-phonon scattering. Four-phonon collisions make 32% of the scattering of those that carry the heat.", "Half of the heat is carried by phonons below 65 cm⁻¹, and nine tenths below 318, in a spectrum that reaches 586 and whose widest gap runs from 330 to 376. Half is carried by free paths of over 2.5 nm, in modes that hold 1.5% of the heat capacity. Half is carried by phonons that are faster than 2.3 km/s, and half by those that live longer than 1.0 ps. These medians follow whichever modes still carry the heat, so more scattering can raise them.", "By frequency, in steps of 50 cm⁻¹ from zero, the shares of the heat are 37, 28, 10, 6, 5, 2, 2, 2 and 5%, with 3% above 450. By branch, counted from the lowest at each wavevector, the first 6 carry 14, 22, 22, 6, 3 and 2%, and the other 30 together 31%.", "These are the 8 modes with the largest shares of the heat on this mesh of 637 wavevectors, each with its number of equivalent wavevectors, its frequency, speed and lifetime, and their joint share: branch 3 at q = (0, 0, 1/7), ×2, 39 cm⁻¹, 5.6 km/s, 11 ps, 5.7%; branch 3 at q = (0, 1/13, 0), ×2, 35 cm⁻¹, 5.1 km/s, 7.2 ps, 3.1%; branch 3 at q = (1/7, 0, 1/7), ×4, 54 cm⁻¹, 5.2 km/s, 3.5 ps, 2.9%; branch 2 at q = (1/7, 1/13, 0), ×4, 27 cm⁻¹, 2.6 km/s, 12 ps, 2.5%; branch 3 at q = (0, 1/13, 1/7), ×4, 50 cm⁻¹, 4.9 km/s, 2.9 ps, 2.1%; branch 3 at q = (1/7, 0, 0), ×2, 36 cm⁻¹, 4.6 km/s, 4.6 ps, 1.9%; branch 2 at q = (0, 1/13, 1/7), ×4, 25 cm⁻¹, 2.6 km/s, 9.4 ps, 1.9%; branch 2 at q = (0, 0, 1/7), ×2, 19 cm⁻¹, 2.8 km/s, 14 ps, 1.8%. The modes nearest Γ also stand for the longer waves that the mesh misses, so their shares, and those of the lowest frequencies, depend on the mesh. The four-phonon rates are sampled at random, so the lifetime and share of a mode that is scattered mostly that way can be far off.", "It would be 35% higher without four-phonon scattering, the same with one isotope of each element, and the same by relaxation times, which treat every collision as resisting the flow. Tunnelling between modes gives 38% of it, or 0.50 W/(m K), which is left out of the shares of the heat above. Our own correction for the longest sound waves, which phono3py's mesh samples poorly, gives 8% of the conductivity. In grains of 100 nm, whose walls scatter every phonon, it is 1.23 W/(m K), or 94% as much. That includes 0.50 W/(m K) of tunnelling, which was calculated again with the walls' scattering added to the modes' widths. Of the heat in those grains, tunnelling aside, half is carried below 75 cm⁻¹ and nine tenths below 392, and the lowest three branches carry 54%. With tunnelling, the conductivity within such a grain is 1.09 W/(m K) along a, 1.36 along b and 1.24 along c. Tunnelling isn't calculated again for the mean values without four-phonon scattering and with one isotope of each element, but is held at 0.50 W/(m K).", "By the fitted force constants, the lowest optical mode at Γ is 80 cm⁻¹, moving the atoms mostly along b, with 93% of its kinetic energy on Nd; and the lowest mode of the waves that double the cell, at q = (0, 0, 1/2), is 52 cm⁻¹, moving the atoms mostly along b, with 84% of its kinetic energy on Nd. A mode can be low because its atoms are heavy, so these shares needn't show which atom is held most loosely.", "At 600 K its phonons are strongly damped. Heat then also shifts their frequencies, which is left out, and can change the value by a third or more. The 4f levels of Nd, which scatter phonons and hold heat in a real crystal, are left out.", "A separate calculation of its harmonic spectrum, by frozen waves, found no imaginary mode at its own wavevectors.", "The remaining notes are on the crystal's structure and ground state.", "The crystal lies 31 meV per atom above another structure of this formula, a measured one (COD 1531113) in space group R-3m."]}, "run_times": {"this_property": ["Drawing of randomly displaced supercells: 2 s on 4 vCPUs (AMD EPYC).", "Our DFT code, r²SCAN single point, 88 runs: from 13 s (48 atoms, 4 k-points) to 30 s (48 atoms, 2×2×2 k-mesh) on 4 vCPUs (AMD EPYC), summing to 31 min.", "Our DFT code, r²SCAN single point, 34 runs: from 7 s (36 atoms, 18 k-points) to 20 s (60 atoms, 8 k-points) on 16 vCPUs (AMD EPYC), summing to 7.4 min.", "Our DFT code, r²SCAN DFPT permittivity and Born charges with their ground state (12 atoms, 54 k-points): 41 s on 16 vCPUs (AMD EPYC).", "phono3py and FourPhonon, phonon Boltzmann transport with three-phonon scattering and randomly sampled four-phonon processes, after a fit of force constants to given forces (12 atoms, 637 three-phonon q-points): 2.6 min on 16 vCPUs (Intel Xeon).", "Together these used 5.0 vCPU-hours."]}}